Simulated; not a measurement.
{"formula": "CrF2", "space_group": "P2_1/c", "property": "relaxed structure and ground state", "method": {"name": "vdW-DF-cx", "program": "VASP 6.6.1", "in_general": "The crystal is relaxed with density functional theory in VASP, a plane-wave PAW code, using vdW-DF-cx, a nonlocal van der Waals functional, with spin. DFT starts from a learned potential's guess (PET-MAD or PET-OMat) where that lies near the starting structure, and from the starting structure too where the guess goes far. A few collinear magnetic orders are tried wherever a moment survives, and the relaxation keeps the starting symmetry unless such an order lowers it. All this is at 0 K, for perfectly ordered crystals, without zero-point energy, spin–orbit coupling or a Hubbard U. VASP gives the energies, forces and stresses, and our own optimiser moves the atoms and the cell, with the stress corrected for the finite cutoff.", "caveats": ["This functional's exchange is a GGA's, which makes a magnetic insulator's gap far too narrow, or closes it. In our test rev-vdW-DF2 gave NiCl₂ 1.0 eV, where HSE06 gave 4.2."]}, "notes": ["This functional's exchange is a GGA's, which makes a magnetic insulator's gap far too narrow, or closes it. In our test rev-vdW-DF2 gave NiCl₂ 1.0 eV, where HSE06 gave 4.2."], "values": {"volume_Å3_per_atom": 13.2, "density_g_per_cm3": 3.77, "formation_energy_eV_per_atom": -2.217, "band_gap_eV": 0.81, "least_direct_gap_eV": 0.9, "magnetic_order": "ferromagnetic", "net_spin_moment_μB_per_formula_unit": 4.0, "largest_atomic_spin_moment_μB": 3.05}, "structure": {"cell": {"a": 3.603, "b": 4.652, "c": 5.493, "beta": 120.62}, "sites": [["Cr", "2a", 0, 0, 0], ["F", "4e", 0.2415, 0.1956, 0.7904]], "relaxed_in": "vdW-DF-cx", "starting_structure": "a measured one from the Crystallography Open Database", "before_relaxation": {"space_group": "P2_1/c", "cell": {"a": 3.505, "b": 4.718, "c": 5.561, "beta": 122.27}, "sites": [["Cr", "2a", 0, 0, 0], ["F", "4e", 0.253, 0.203, 0.797]]}}, "measured": ["Measured at an unlisted temperature: a = 3.505 Å, b = 4.718 Å, c = 5.561 Å and β = 122.27° (Wyckoff, Crystal Structures, volume 1, 1963; COD 9009095). The relaxed volume is 1.9% larger. In the measured cell, the relaxed fractional coordinates put every atom within 0.06 Å of its measured place."], "notes_on_the_results": {"notes": ["Relaxed CrF₂: space group P2_1/c, 6 atoms in the primitive cell, 13.20 Å³ per atom, 3.77 g/cm³", "Neighbours: Cr has 6 F (2 at 1.97, 2 at 1.98 and 2 at 2.53 Å) [CrF₆ octahedron, uneven bonds, angles 75 to 105°]. F has 3 Cr (1 at 1.97, 1 at 1.98 and 1 at 2.53 Å, the nearest two 131° apart). The shortest Cr–Cr distance is 3.60 Å.", "The strongest bonds, judged by their lengths, form layers, but the longer bonds between those, of which the shortest is Cr–F at 2.53 Å, add up to enough for the network to count as three-dimensional. They wouldn't if all were about 0.1 Å longer, so calling it three-dimensional says little about how firmly the layers hold.", "Formation energy: −2.217 eV per atom, from antiferromagnetic bcc Cr (space group Im-3m) and F₂ molecules.", "Magnetism: ferromagnetic, with a net moment of 4.00 μB per formula unit (μ₀M = 1.177 T). The moments within atomic spheres, whose radii are about 0.4 of each atom's shortest bond and so grow with it, are Cr 3.05 μB.", "This is the lowest state found from ten collinear starts. On the structure relaxed from parallel spins, rougher runs with fewer k-points give the states these energies in meV per Cr, by the share of Cr–Cr pairs that are opposed: parallel, 0; 1/3 at 3.60 Å, none at 4.65 Å and all at 4.80 Å, +3.8; 1/3 at 3.60 Å, all at 4.65 Å and all at 4.80 Å, +4.0; 1/3 at 3.60 Å, all at 4.65 Å and none at 4.80 Å, +4.2; all at 3.60 Å, none at 4.65 Å and all at 4.80 Å, +11.8. With each relaxed and with the full k-points, the best other state lies 2.7 meV per Cr higher. The list leaves out further states, from +7.3 up.", "Band gap (vdW-DF-cx): 0.81 eV, indirect, from Γ to a point near k = (0.28, 0, −0.1). Both edges belong to the majority spin. The least direct gap within one spin is 0.90 eV, at a point near k = (0.17, 0, −0.05). Here k is in the reciprocal axes of the conventional cell."]}, "run_times": {"this_calculation": ["VASP, vdW-DF-cx single point, 15 runs (spin-polarised): from 27 s (6 atoms, 60 k-points, light settings) to 2.1 min (12 atoms, 63 k-points, light settings) on 16 vCPUs, summing to 19 min.", "The learned potential PET-OMat, finite-difference Hessian to precondition DFT's relaxation, 7 runs: from 7 s (6 atoms) to 10 s (12 atoms) on 4 vCPUs (AMD EPYC), summing to 65 s.", "VASP, vdW-DF-cx relaxation, 7 runs (spin-polarised): from 4.8 min (6 atoms, 270 k-points, 3 steps) to 10 min (12 atoms, 144 k-points, 3 steps) on 16 vCPUs, summing to 51 min.", "VASP, vdW-DF-cx single point with band energies (6 atoms, 288 k-points, bands at 445 k-points, spin-polarised): 4.3 min on 16 vCPUs (AMD EPYC).", "Together these used 20 vCPU-hours."]}}